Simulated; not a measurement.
{"formula": "KAg2PSeS3", "space_group": "Cm", "property": "effective masses", "method": {"name": "r²SCAN without spin–orbit coupling or phonons, as the bare bands' conductivity masses, averaged over each edge's carriers at 300 K", "program": "The DFT code and BoltzTraP2 26.3.1", "known_error": "In our tests against HSE06 with spin–orbit coupling, r²SCAN's mean masses were 8% off for the electrons of 12 semiconductors and 13% off for the holes of nine, which were mostly too light."}, "notes": ["A carrier's mass is the harmonic mean over directions.", "The distance to the next band is the least at one k-point, among the states within 0.1 eV of the edge.", "Coordinates of k are in the reciprocal axes of the conventional cell.", "The remaining notes are on the crystal's structure and ground state.", "r²SCAN puts Cu's and Ag's filled d levels too high, so such a compound's gap is typically 0.6 to 1.1 eV too narrow, and can close."], "values": {"electron_mass_mₑ": 0.25, "electron_masses_by_direction_mₑ": {"at 16° from the normal to the ab plane": 0.22, "along b": 0.23, "at 16° from a": 0.32}, "electron_density_of_states_mass_mₑ": 0.25, "effective_density_of_conduction_states_at_300_K_per_cm3": 3.1e+18, "conduction_bottom_at": "Γ", "distance_to_the_next_conduction_band_eV": 1.68, "hole_mass_mₑ": 0.59, "hole_masses_by_direction_mₑ": {"at 11° from the normal to the bc plane": 0.52, "along b": 0.56, "at 11° from c": 0.71}, "hole_density_of_states_mass_mₑ": 0.57, "effective_density_of_valence_states_at_300_K_per_cm3": 1.1e+19, "valence_top_at": "zone-boundary point k = (1, 0, −0.5)", "distance_to_the_next_valence_band_eV": 0.88}, "structure": {"cell": {"a": 8.344, "b": 9.455, "c": 6.259, "beta": 130.37}, "sites": [["K", "2a", 0, 0, 0], ["Ag", "4b", -0.003, 0.2559, 0.4789], ["P", "2a", 0.4802, 0, 0.9673], ["Se", "2a", 0.8163, 0, 0.3566], ["S", "2a", 0.452, 0, 0.6159], ["S", "4b", 0.345, 0.1804, 0.9708]], "relaxed_in": "r²SCAN", "starting_structure": "a calculated one from the Open Quantum Materials Database"}, "ground_state": {"method": "r²SCAN", "program": "dft", "energy_above_hull_meV_per_atom": 4, "magnetic_order": "none"}, "run_times": {"this_property": ["r²SCAN single point with band energies (8 atoms, 60 k-points, bands at 88 k-points): 25 s on 4 vCPUs (Intel Xeon).", "r²SCAN single point with band energies, 4 runs (8 atoms, 60 k-points): from 12 s (bands at 258 k-points) to 18 s (bands at 297 k-points) on 16 vCPUs, summing to 54 s.", "BoltzTraP2, band interpolation and Boltzmann transport (8 atoms, 2 bands, 607 irreducible k-points): 4 s on 4 vCPUs (AMD EPYC).", "Together these used 16 vCPU-minutes."]}}